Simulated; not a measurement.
{"formula": "La3AgSnS7", "space_group": "P6_3", "property": "surface energy and band edges", "of": {"face": "(0 0 0 1)", "terminations": ["half a plane of S, with Ag at 1.14 Å beneath it as cut", "half a plane of S, with S at 0.34 Å beneath it as cut"]}, "method": {"name": "r²SCAN on a slab", "program": "dft"}, "notes": ["The cut leaves half of one plane on each side, and a face that ends in a whole plane can have very different values.", "The slab's two sides differ, so its energy and stress are their means, and any pair of numbers is in the order of the terminations.", "The slab is bare and stoichiometric. A learned potential (PET-OMat) chose its cut.", "The values leave out spin–orbit coupling.", "The remaining notes are on the crystal's structure and ground state.", "r²SCAN puts Cu's and Ag's filled d levels too high, so such a compound's gap is typically 0.6 to 1.1 eV too narrow, and can close."], "caution": "Some of these results are doubtful; see the notes after them.", "structure": {"cell": {"a": 10.486, "c": 6.049}, "sites": [["Ag", "2a", 0, 0, 0], ["La", "6c", 0.1311, 0.359, 0.0654], ["Sn", "2b", "1/3", "2/3", 0.6435], ["S", "2b", "1/3", "2/3", 0.2541], ["S", "6c", 0.0953, 0.5788, 0.8108], ["S", "6c", 0.1003, 0.2664, 0.5392]], "relaxed_in": "r²SCAN", "starting_structure": "a calculated one from the Materials Project", "slab": {"atoms": 144, "thickness_A": 18.1, "surface_cell": {"a": 10.49, "b": 18.16, "gamma": 90.0}}}, "values": {"mean_surface_energy_J_per_m2": null, "ionisation_energy_eV": null, "electron_affinity_eV": null}, "ground_state": {"method": "r²SCAN", "program": "dft", "energy_above_hull_meV_per_atom": 0, "magnetic_order": "none"}, "notes_on_the_results": {"notes": ["As cut, the slab has an electric field inside, from a polar cut or from charge that passes between its sides, and it wasn't relaxed. Another termination of this face needn't have one. Such a field tilts a slab's levels, and makes its energy depend on its thickness. So its figures are unreliable, and none is given as a value.", "The cut breaks 11.0 La–S (2.95 to 3.30 Å) and 2.6 Sn–S (2.36 to 2.41 Å) bonds per nm², besides 1.1 Ag–Ag (3.02 Å) contacts, for the two new faces together."], "on_the_method": {"known_error": "None applies, since it gives no value."}}, "run_times": {"this_property": ["The learned potential PET-OMat, first guess at the structure, which DFT may not use (24 atoms): 8 s on 4 vCPUs (Intel Xeon).", "The learned potential PET-OMat, screening and relaxations of candidate slabs, 4 runs (at most 128 atoms): from 1.9 min (1 face) to 10 min (13 faces) on 16 vCPUs (AMD EPYC), summing to 17 min.", "r²SCAN relaxation in a fixed cell, 11 runs (cell with vacuum): from 17 s (48 atoms, 4 k-points, 6 steps) to 2.0 min (72 atoms, 3 k-points, 6 steps) on 16 vCPUs, summing to 9.9 min.", "r²SCAN single point, 24 runs: from 8 s (48 atoms, 4 k-points, cell with vacuum) to 6.3 min (96 atoms, 30 k-points, cell with vacuum) on 16 vCPUs, summing to 40 min.", "r²SCAN single point, 7 runs: from 28 s (24 atoms, 16 k-points) to 66 s (48 atoms, 2 k-points, cell with vacuum) on 4 vCPUs (Intel Xeon), summing to 6.3 min.", "r²SCAN single point (144 atoms, 18 k-points, cell with vacuum): 6.3 min on 32 vCPUs (Intel Xeon).", "r²SCAN single point with band energies, 5 runs (72 atoms, cell with vacuum): from 70 s to 5.2 min (both of those: 8 k-points, bands at 10 k-points) on 16 vCPUs, summing to 18 min.", "r²SCAN single point with band energies, 2 runs (24 atoms, bands at 1 k-point): 41 s (16 k-points) and 52 s (36 k-points) on 4 vCPUs (Intel Xeon).", "HSE06 single point with band energies (24 atoms, 36 k-points, bands at 5 k-points): 58 s on 32 vCPUs (AMD EPYC).", "HSE06 single point, 5 runs (48 atoms, cell with vacuum): from 87 s (2 k-points) to 2.9 min (4 k-points) on 16 vCPUs (Intel Xeon), summing to 11 min.", "Together these used 30 vCPU-hours.", "These runs were for 8 cuts of its faces together."]}}